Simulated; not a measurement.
{"formula": "Rb2NaCrF6", "space_group": "Fm-3m", "property": "lattice thermal conductivity", "of": {"temperature_K": 600}, "method": {"name": "the phonons' Boltzmann equation with three-phonon, four-phonon and isotope scattering but none by spins, and wave-like tunnelling between branches, on forces from r²SCAN+U", "program": "The DFT code, phono3py 4.13 and FourPhonon 1.3, with our own scripts for the force constants", "known_error": "In our tests near 300 K, some in PBEsol, crystals that were too anharmonic for this method or had imaginary modes came out at 0.3 to 4 times the measured value."}, "notes": ["The forces are those of the ferromagnetic state that was calculated, at 0 K. Heat that the spins carry is left out, and so is their scattering of phonons. That scattering would lower the lattice's part, above all where the spins are disordered. In our test at 300 K, MnF₂, MnO and MnTe, and NiO and Fe₂O₃ with a U, came out at 0.7 to 1.4 times their measured conductivities, but Cr₂O₃ at 3.4 times.", "Wavevectors q are in the reciprocal axes of the conventional cell.", "The remaining notes are on the crystal's structure and ground state.", "In our tests on five chlorides and bromides, the gap in r²SCAN with a U was up to 1.5 eV too narrow. We have tested no fluoride, whose gap may be several eV too narrow.", "r²SCAN+U can choose the wrong magnetic order, or give one to a crystal that really has none."], "caution": "Some of these results are doubtful; see the notes after them.", "structure": {"cell": {"a": 8.398}, "sites": [["Rb", "8c", 0.25, 0.25, 0.25], ["Na", "4a", 0, 0, 0], ["Cr", "4b", 0.5, 0.5, 0.5], ["F", "24e", 0.2712, 0, 0]], "relaxed_in": "r²SCAN+U (U = 1 eV on Cr)", "starting_structure": "a measured one from the Crystallography Open Database"}, "values": {"conductivity_W_per_m_K": null}, "ground_state": {"method": "r²SCAN+U", "program": "dft", "energy_above_hull_meV_per_atom": 0, "magnetic_order": "ferromagnetic", "kind_of_order_is_decided_in_this_method": false}, "notes_on_the_results": {"notes": ["The conductivity isn't settled, since at 600 K the calculated widths of its phonons are on average 11.9% of their frequencies, and we trust this perturbation theory only up to 8%. Without four-phonon scattering, whose calculated rates are unsure once they are so high, the mean width would be 6.3%. The fitted force constants give no imaginary phonon.", "The solution itself came to 1.29 W/(m K), as a mean over directions. That and the figures below may be far off, and count as no values. In our tests, crystals that were too anharmonic mostly came out at 0.4 to 0.9 times their measured conductivities, but CuI at 4 times. The force constants were fitted to the forces in 52 randomly displaced supercells, with Born charges found by perturbation theory with PBEsol+U, on the crystal as relaxed in that, with a U of 2.8 eV on Cr.", "The heat capacity is 2.70 MJ/(m³ K). In displacements as large as classical thermal motion's, the cubic forces are 30% of the harmonic ones. The strongest bonds set that figure, which says little of a loosely held atom. Over all the modes, most of which carry little heat, the phonons' widths are on average 11.9% of their frequencies, and would be 6.3% without four-phonon scattering. Four-phonon collisions make 31% of the scattering of those that carry the heat.", "Half of the heat is carried by phonons below 51 cm⁻¹, and nine tenths below 131, in a spectrum that reaches 579 and whose widest gap runs from 319 to 430. Half is carried by free paths of over 11 nm, in modes that hold 0.79% of the heat capacity. Half is carried by phonons that are faster than 2.4 km/s, and half by those that live longer than 3.9 ps. These medians follow whichever modes still carry the heat, so more scattering can raise them.", "By frequency, in steps of 50 cm⁻¹ from zero, the shares of the heat are 49, 38, 4, 0, 1 and 3%, with 3% above 300. By branch, counted from the lowest at each wavevector, the first 6 carry 28, 27, 30, 1, 1 and 1%, and the other 24 together 12%.", "These are the 8 modes with the largest shares of the heat on this mesh of 729 wavevectors, each with its number of equivalent wavevectors, its frequency, speed and lifetime, and their joint share: branch 3 at q = (1/9, 1/9, 1/9), ×8, 35 cm⁻¹, 4.4 km/s, 8.9 ps, 9.6%; branch 3 at q = (2/9, 0, 0), ×6, 40 cm⁻¹, 4.3 km/s, 7.8 ps, 5.6%; branch 3 at q = (1/3, 1/9, 1/9), ×24, 63 cm⁻¹, 3.6 km/s, 3.3 ps, 5.2%; branch 3 at q = (2/9, 2/9, 0), ×12, 55 cm⁻¹, 3.9 km/s, 4.3 ps, 4.3%; branch 2 at q = (1/3, 1/9, 1/9), ×24, 38 cm⁻¹, 2.4 km/s, 5.0 ps, 3.6%; branch 1 at q = (1/9, 1/9, 1/9), ×8, 21 cm⁻¹, 2.6 km/s, 8.5 ps, 3.3%; branch 2 at q = (1/9, 1/9, 1/9), ×8, 21 cm⁻¹, 2.6 km/s, 8.5 ps, 3.3%; branch 1 at q = (1/3, 1/9, 1/9), ×24, 38 cm⁻¹, 2.4 km/s, 4.9 ps, 3.3%. The modes nearest Γ also stand for the longer waves that the mesh misses, so their shares, and those of the lowest frequencies, depend on the mesh. The four-phonon rates are sampled at random, so the lifetime and share of a mode that is scattered mostly that way can be far off.", "It would be 43% higher without four-phonon scattering, the same with one isotope of each element, and the same by relaxation times, which treat every collision as resisting the flow. Tunnelling between modes gives 23% of it, or 0.30 W/(m K), which is left out of the shares of the heat above. Our own correction for the longest sound waves, which phono3py's mesh samples poorly, gives 11% of the conductivity. In grains of 100 nm, whose walls scatter every phonon, it is 1.16 W/(m K), or 90% as much. That includes 0.30 W/(m K) of tunnelling, which was calculated again with the walls' scattering added to the modes' widths. Of the heat in those grains, tunnelling aside, half is carried below 54 cm⁻¹ and nine tenths below 144, and the lowest three branches carry 83%. Tunnelling isn't calculated again for the mean values without four-phonon scattering and with one isotope of each element, but is held at 0.30 W/(m K).", "By the fitted force constants, the lowest optical mode at Γ is 95 cm⁻¹, with 100% of its kinetic energy on Rb; and the lowest mode of the waves that double the cell, at L, is 69 cm⁻¹, moving the atoms mostly across the wavevector, with 69% of its kinetic energy on Rb, 21% on F and 11% on Cr. A mode can be low because its atoms are heavy, so these shares needn't show which atom is held most loosely.", "At 600 K its phonons are strongly damped. Heat then also shifts their frequencies, which is left out, and can change the value by a third or more.", "A separate calculation of its harmonic spectrum, by frozen waves, found no imaginary mode at its own wavevectors.", "The remaining notes are on the crystal's structure and ground state.", "The magnetic order is undecided, since the lowest states are too close to rank with confidence.", "The gap depends on the order: in r²SCAN+U and on the same k-points, another state, with opposed spins and no net moment, has a gap that is 0.07 eV wider."]}, "run_times": {"this_property": ["Drawing of randomly displaced supercells: 2 s on 4 vCPUs (Intel Xeon).", "r²SCAN+U single point, 40 runs (spin-polarised): from 8 s (50 atoms, 4 k-points) to 20 s (50 atoms, 9 k-points) on 16 vCPUs (AMD EPYC), summing to 7.9 min.", "r²SCAN+U single point, 16 runs (spin-polarised): from 17 s (30 atoms, 2×2×2 k-mesh) to 28 s (40 atoms, 4 k-points) on 4 vCPUs (AMD EPYC), summing to 6.0 min.", "PBEsol+U single point, 2 runs (10 atoms, spin-polarised): 5 s (4×4×4 k-mesh) and 8 s (7×7×7 k-mesh) on 4 vCPUs (AMD EPYC).", "PBEsol+U relaxation (10 atoms, 4×4×4 k-mesh, spin-polarised, 5 steps): 10 s on 4 vCPUs (AMD EPYC).", "PBEsol+U single point with band energies, 3 runs (10 atoms, 7×7×7 k-mesh, spin-polarised): from 9 s (bands at 33 k-points) to 11 s (bands at 11 k-points) on 4 vCPUs (AMD EPYC), summing to 29 s.", "PBEsol+U DFPT permittivity and Born charges with their ground state (10 atoms, 4×4×4 k-mesh, further k-points of its own for the field's response, spin-polarised): 25 s on 4 vCPUs (AMD EPYC).", "phono3py and FourPhonon, phonon Boltzmann transport with three-phonon scattering and randomly sampled four-phonon processes, after a fit of force constants to given forces (10 atoms, 729 three-phonon q-points): 65 s on 16 vCPUs (AMD EPYC).", "Together these used 2.9 vCPU-hours."]}}